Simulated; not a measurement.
{"formula": "Sc4Ni3Cu2", "space_group": "C2/m", "property": "electric field gradients and quadrupole couplings", "method": {"name": "r²SCAN", "program": "our DFT code", "known_error": "In our tests on 74 crystals, 83 quadrupole couplings of various elements lay typically 10% from the measured ones, and within 25% four times in five, though small ones can be far off."}, "notes": ["The gradients are for atoms at rest. Vzz is the tensor's principal value of largest size. A coupling is the size of eQVzz/h, for the isotope's tabulated quadrupole moment Q (Stone, IAEA, INDC(NDS)-0833, 2021). A site's number counts its element's sites in the structure's order."], "caution": "Some of these results are doubtful; see the notes after them.", "values": {"sites": {"Sc1": {"Vzz_1e21_V_per_m2": 1.79, "asymmetry": 0.5, "isotope": "45Sc", "quadrupole_coupling_size_MHz": 9.54, "highest_NQR_line_MHz": 1.99}, "Sc2": {"Vzz_1e21_V_per_m2": 2.36, "asymmetry": 0.79, "isotope": "45Sc", "quadrupole_coupling_size_MHz": 12.6, "highest_NQR_line_MHz": 2.51}, "Ni1": {"Vzz_1e21_V_per_m2": -3.93, "asymmetry": 0.46, "isotope": "61Ni", "quadrupole_coupling_size_MHz": 15.4, "highest_NQR_line_MHz": 7.96}, "Ni2": {"Vzz_1e21_V_per_m2": -1.97, "asymmetry": 0.74, "isotope": "61Ni", "quadrupole_coupling_size_MHz": 7.7, "highest_NQR_line_MHz": 4.19}, "Cu": {"Vzz_1e21_V_per_m2": 2.52, "asymmetry": 0.23, "Vzz_axis": "at 49° to its shortest bond (to Ni)", "isotope": "63Cu", "quadrupole_coupling_size_MHz": 13.4, "highest_NQR_line_MHz": 6.75}}}, "structure": {"cell": {"a": 8.636, "b": 4.318, "c": 7.705, "beta": 100.01}, "sites": [["Sc", "4i", 0.0743, 0, 0.3407], ["Sc", "4i", 0.3563, 0, 0.1053], ["Ni", "2a", 0, 0, 0], ["Ni", "4i", 0.365, 0, 0.4447], ["Cu", "4i", 0.249, 0, 0.7254]], "relaxed_in": "r²SCAN", "starting_structure": "a calculated one from the Alexandria database"}, "ground_state": {"method": "r²SCAN", "program": "our DFT code", "energy_above_hull_meV_per_atom": 95, "magnetic_order": "none"}, "notes_on_the_results": {"notes": ["By Löwdin's projections, Cu's d orbitals hold 9.70 electrons, and dxy + dx²−y² − (dxz + dyz)/2 − dz² is 0.00, with z along the axis of Vzz. These counts move charge from anions to cations, so they compare only between sites with like neighbours, and to about 0.03 electron. A positive imbalance makes Vzz more positive, but uneven p orbitals, which aren't counted, often outweigh it.", "The gradient at Ni1 and Ni2 is less sure than the known error says. In our repeats of gradients over 0.3 × 10²¹ V/m² that passed our other checks, our DFT code's and VASP's sizes differed by over a quarter at 17 of 48 sites of Ni and 12 of 44 of Ir, against 4% of all others.", "At Sc1, Sc2, Ni1 and Ni2, a coarser mesh of k-points may change the gradient by up to a quarter, or by 0.04 × 10²¹ V/m² where it is small."]}, "run_times": {"this_property": ["Our DFT code, r²SCAN single point with electric field gradients, 2 runs (9 atoms): 41 s (1,440 k-points) and 91 s (2,880 k-points) on 16 vCPUs (Intel Xeon).", "Our DFT code, r²SCAN single point (9 atoms, 675 k-points): 16 s on 16 vCPUs (AMD EPYC).", "Together these used 39 vCPU-minutes."]}}